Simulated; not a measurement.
{"material": "Cd on CdS(000-1)", "family": "semiconductors under one contact", "design": {"semiconductor": "CdS", "face": "(000-1)", "contact": "Cd"}, "name": "Cd on CdS(000-1)", "semiconductor": "CdS", "semiconductor_face": "(000-1)", "contact": "Cd", "contact_structure": "hcp", "contact_space_group": "P6_3/mmc", "spin": "none, so any magnetic order is left out", "terminating_element": null, "segregated_element": null, "method": "Periodic cells of alternating semiconductor and contact, each with two interfaces and its own orientation of the contact, which takes the strain. The learned potential PET-MAD chose each cell's endings and arrangement. Our DFT code then relaxed all but the semiconductor's middle in r²SCAN (PAW, 480 eV). A barrier joins r²SCAN's Fermi level to the bulk's HSE06 band edges through the electrostatic potential in that middle, with spin–orbit coupling in the valence edge. It is the named face's, and the interface energy is the mean of that face's and the opposite one's. The interface energy is against the bulk semiconductor and the strained contact, whose strain energy is the learned potential's, at the chemical potentials given, which are in the middle of any range that is left free, and against the pure element for any added atoms. That with no reservoir has each cell at the potentials that favour it least, of those that the two crystals allow. A relaxation has settled once its forces are under 0.12 eV/Å and the next step promises under 0.03 eV, or once they are under 0.35 eV/Å and two steps have gained under 0.03 eV.", "check_against_measurements": {"summary": "The calculated electron barriers were compared with 84 published values, for cleanly laid metals and a few silicides on 16 semiconductors, and their difference between two semiconductors under one contact was 0.42 eV off (root mean square), or 0.38 eV without two partly finished cases. Diamond, SiC, GaN and ZnO were then set aside, as their barriers had been 0.6 to 1.2 eV off in separate checks of changing the contact, and on the other eleven it was 0.30 eV off, against 0.58 eV for predicting none, with barriers that were 0.16 eV too low on average, and nearly 0.4 eV on ZnS, ZnTe and CdTe. The difference between two contacts on one III–V crystal was worse than predicting none, and so was that between two nitrides or other such compounds on Si or Ge. On Ge, counting a later comparison, six of the seven contacts that were calculated under 0.35 eV measure 0.49 to 0.60. The ordered alloys, InAs, GaSb, AlSb, AlP, BP, BAs, BeTe, CdSe, the polar faces of CdS, compound contacts on any of these but Si and Ge, hole barriers, interface energies and the effect of changing the face are unchecked.", "properties": {"electron barrier": {"bar": "missed, with an error in a change of 0.42 eV, against a bar of 0.40 and 1.50 for predicting no change, once two partly finished cases are counted", "least_change_taken_as_resolved": "0.45 eV"}}, "failed": {"a barrier's change between two contacts on one III–V crystal": "an error in a change of 0.22 eV, against a bar of 0.40 and 0.17 for predicting no change", "a barrier's change between two nitrides or other such compounds on Si or Ge": "an error in a change of 0.36 eV, against a bar of 0.40 and 0.26 for predicting no change"}}, "notes": ["on this polar face the barrier is rough, as the potential's slope in the semiconductor's middle is followed in a straight line to the face", "every interface is clean and at 0 K; the search lets the outer 3 to 4 Å of each crystal mix, which for a reactive metal can take up most or all of the contact, as that may be only 11 Å thick", "the search is short and can miss the lowest arrangement, and the barriers have no image lowering or band bending", "the k-mesh is shifted to leave out the zone's centre, so states at a band's very edge aren't sampled; a negative barrier means that the Fermi level lies in the band, and its size is rough", "VASP supplied the band edges' small steps from the k-mesh to the true extrema, and the spin–orbit shift", "the search could add or remove outer atoms, so the element that meets the contact needn't be the one that usually ends this face"], "caution": "Some of these results are doubtful; see the notes after them.", "electron_barrier_eV": 0.43, "hole_barrier_eV": 1.73, "hse06_band_gap_eV": 2.16, "interface_energy_J_per_m2": 0.3, "interface_energy_with_no_reservoir_J_per_m2": 0.3, "values_are": "means over the cells", "cells_without_a_result": 0, "barrier_standard_error_eV": 0.07, "barrier_standard_error_is": "from these cells' scatter", "chemical_potentials_against_the_elements_eV": {"Cd": 0.0, "S": -1.62}, "cells": [{"contact_face": "(0001)", "contact_strains_percent": [3.2, 3.2], "area_angstrom2": 105.4, "formula": "Cd130S49", "electron_barrier_eV": 0.35, "hole_barrier_eV": 1.81, "interface_energy_J_per_m2": 0.4, "rough_electron_barrier_at_the_opposite_face_eV": 0.23, "k_mesh": [4, 4, 1], "largest_force_eV_per_angstrom": 0.054, "relaxation_settled": true, "thickest_mixed_layer_angstrom": 0.0, "contact_atoms": 73, "contact_atoms_over_3.6_angstrom_from_the_semiconductors": 46, "structure_from_the_learned_potential": {"lattice_angstrom": [[8.341, 7.223, 0.0], [-10.426, 3.612, 0.0], [1.047, 3.998, 40.897]], "species": ["Cd", "Cd", "Cd", "Cd", "Cd", "Cd", "Cd", "Cd", "Cd", "Cd", "Cd", "Cd", "Cd", "Cd", "Cd", "Cd", "Cd", "Cd", "Cd", "Cd", "Cd", "Cd", "Cd", "Cd", "Cd", "Cd", "Cd", "Cd", "Cd", "Cd", "Cd", "Cd", "Cd", "S", "S", "S", "S", "S", "S", "S", "Cd", "Cd", "Cd", "Cd", "Cd", "Cd", "Cd", "S", "S", "S", "S", "S", "S", "S", "Cd", "Cd", "Cd", "Cd", "Cd", "Cd", "Cd", "S", "S", "S", "S", "S", "S", "S", "Cd", "Cd", "Cd", "Cd", "Cd", "Cd", "Cd", "S", "S", "S", "S", "S", "S", "S", "Cd", "Cd", "Cd", "Cd", "Cd", "Cd", "Cd", "S", "S", "S", "S", "S", "S", "S", "Cd", "Cd", "Cd", "Cd", "Cd", "Cd", "Cd", "S", "S", "S", "S", "S", "S", "S", "Cd", "Cd", "Cd", "Cd", "Cd", "Cd", "Cd", "S", "S", "S", "S", "S", "S", "S", "Cd", "Cd", "Cd", "Cd", "Cd", "Cd", "Cd", "Cd", "Cd", "Cd", "Cd", "Cd", "Cd", "Cd", "Cd", "Cd", "Cd", "Cd", "Cd", "Cd", "Cd", "Cd", "Cd", "Cd", "Cd", "Cd", "Cd", "Cd", "Cd", "Cd", "Cd", "Cd", "Cd", "Cd", "Cd", "Cd", "Cd", "Cd", "Cd", "Cd", "Cd", "Cd", "Cd", "Cd", "Cd", "Cd", "Cd", "Cd", "Cd", "Cd", "Cd", "Cd", "Cd", "Cd", "Cd"], "cartesian_positions_angstrom": [[2.006, 1.836, -17.705], [3.734, 4.327, -17.701], [0.715, 4.576, -17.706], [-3.643, 7.647, -17.66], [-1.854, 10.176, -17.662], [-0.551, 7.361, -17.666], [-5.385, 5.147, -17.65], [2.485, 7.102, -17.64], [-7.105, 2.672, -17.636], [5.486, 6.848, -17.626], [-1.057, 2.102, -17.642], [-2.339, 4.834, -17.637], [-4.1, 2.376, -17.545], [-2.021, 8.397, -15.134], [-8.591, 3.651, -15.072], [-0.765, 5.623, -15.072], [5.367, 5.087, -15.062], [1.013, 8.116, -15.036], [-3.788, 5.917, -15.034], [7.127, 7.556, -15.024], [2.293, 5.351, -14.948], [-6.835, 6.195, -14.954], [0.545, 2.835, -14.938], [-5.551, 3.406, -14.83], [-2.507, 3.124, -14.839], [4.069, 7.852, -14.812], [-8.332, 4.876, -12.399], [4.15, 4.794, -12.384], [0.065, 4.805, -12.378], [-2.102, 1.218, -12.317], [2.134, 8.468, -12.318], [-4.144, 4.785, -12.313], [-2.069, 8.437, -12.26], [0.045, 7.223, -11.473], [-4.176, 7.215, -11.469], [0.016, 0.036, -11.469], [-6.263, 3.646, -11.432], [-2.04, 3.623, -11.432], [4.179, 7.204, -11.428], [2.103, 3.619, -11.394], [0.011, 7.232, -8.896], [-4.162, 7.226, -8.892], [-2.08, 10.841, -8.893], [-6.25, 3.623, -8.856], [-2.073, 3.616, -8.855], [4.175, 7.226, -8.852], [2.092, 3.617, -8.823], [-2.077, 8.432, -8.077], [2.088, 8.435, -8.062], [-4.161, 4.824, -8.063], [-2.076, 1.206, -8.062], [0.006, 4.833, -8.057], [4.188, 4.817, -8.056], [-8.342, 4.814, -8.055], [-8.341, 4.816, -5.5], [4.17, 4.816, -5.5], [-4.17, 4.816, -5.5], [-2.085, 8.427, -5.5], [-2.085, 1.204, -5.5], [0.0, 4.816, -5.5], [2.085, 8.427, -5.5], [-6.256, 3.612, -4.666], [-4.17, 7.223, -4.666], [-2.085, 3.612, -4.666], [0.0, 7.223, -4.666], [0.0, 0.0, -4.666], [2.085, 3.612, -4.666], [4.17, 7.223, -4.666], [-6.256, 3.612, -2.112], [-4.17, 7.223, -2.112], [-2.085, 3.612, -2.112], [0.0, 7.223, -2.112], [0.0, 0.0, -2.112], [2.085, 3.612, -2.112], [4.17, 7.223, -2.112], [-8.341, 4.816, -1.277], [4.17, 4.816, -1.277], [-4.17, 4.816, -1.277], [-2.085, 8.427, -1.277], [-2.085, 1.204, -1.277], [0.0, 4.816, -1.277], [2.085, 8.427, -1.277], [-8.341, 4.816, 1.277], [4.17, 4.816, 1.277], [-4.17, 4.816, 1.277], [-2.085, 8.427, 1.277], [-2.085, 1.204, 1.277], [0.0, 4.816, 1.277], [2.085, 8.427, 1.277], [-6.256, 3.612, 2.112], [-4.17, 7.223, 2.112], [-2.085, 3.612, 2.112], [0.0, 7.223, 2.112], [0.0, 0.0, 2.112], [2.085, 3.612, 2.112], [4.17, 7.223, 2.112], [-6.256, 3.612, 4.666], [-4.17, 7.223, 4.666], [-2.085, 3.612, 4.666], [0.0, 7.223, 4.666], [0.0, 0.0, 4.666], [2.085, 3.612, 4.666], [4.17, 7.223, 4.666], [-8.341, 4.816, 5.5], [4.17, 4.816, 5.5], [-4.17, 4.816, 5.5], [-2.085, 8.427, 5.5], [-2.085, 1.204, 5.5], [0.0, 4.816, 5.5], [2.085, 8.427, 5.5], [-4.168, 4.855, 8.014], [2.035, 8.377, 8.029], [-8.34, 4.798, 8.03], [-2.057, 8.433, 8.04], [4.161, 4.8, 8.046], [-0.013, 4.792, 8.049], [-2.138, 1.238, 8.058], [-6.226, 3.576, 8.854], [-0.028, 0.041, 8.881], [-4.157, 7.264, 8.896], [4.13, 7.204, 8.898], [2.095, 3.578, 8.914], [-2.117, 3.646, 8.931], [-0.027, 7.183, 8.949], [-5.493, 3.034, 11.227], [0.124, 0.723, 11.338], [-2.7, 4.574, 11.334], [-3.556, 7.484, 11.409], [2.273, 2.952, 11.402], [3.674, 7.166, 11.414], [-0.66, 6.622, 11.436], [-0.434, 3.229, 12.684], [4.291, 4.596, 12.752], [6.305, 6.642, 12.763], [-3.196, 2.119, 12.768], [-5.181, 5.474, 12.76], [1.392, 8.341, 12.843], [-7.783, 4.061, 12.858], [-1.499, 9.034, 12.867], [1.527, 5.412, 12.891], [-3.207, 4.582, 15.077], [-4.482, 7.341, 15.212], [1.092, 1.621, 15.263], [-1.518, 7.072, 15.236], [-4.975, 2.106, 15.28], [4.634, 6.548, 15.332], [2.872, 4.046, 15.391], [-0.179, 4.436, 15.387], [-1.86, 1.834, 15.384], [0.259, 9.601, 15.424], [-2.761, 9.894, 15.485], [-6.309, 4.856, 15.451], [1.628, 6.887, 15.508], [3.23, 7.586, 18.003], [-3.373, 2.879, 17.948], [-6.412, 3.119, 17.981], [-9.476, 3.424, 18.008], [6.241, 7.303, 18.024], [-1.654, 5.351, 17.978], [-4.657, 5.623, 17.968], [-7.73, 5.916, 18.007], [-0.328, 2.587, 18.016], [0.102, 7.844, 17.995], [-2.929, 8.095, 17.984], [4.491, 4.779, 17.998], [1.42, 5.075, 18.029], [4.646, 6.558, 20.593], [-1.935, 1.843, 20.617], [-4.984, 2.131, 20.584], [0.311, 9.616, 20.59], [-2.728, 9.886, 20.628], [-0.185, 4.334, 20.639], [-3.223, 4.62, 20.637], [-6.264, 4.905, 20.621], [1.113, 1.555, 20.65], [1.584, 6.833, 20.583], [-1.463, 7.109, 20.638], [-4.492, 7.388, 20.631], [2.878, 4.053, 20.616]]}, "structure_relaxed_in_r2scan": {"lattice_angstrom": [[8.341, 7.223, 0.0], [-10.426, 3.612, 0.0], [1.071, 4.084, 40.912]], "species": ["Cd", "Cd", "Cd", "Cd", "Cd", "Cd", "Cd", "Cd", "Cd", "Cd", "Cd", "Cd", "Cd", "Cd", "Cd", "Cd", "Cd", "Cd", "Cd", "Cd", "Cd", "Cd", "Cd", "Cd", "Cd", "Cd", "Cd", "Cd", "Cd", "Cd", "Cd", "Cd", "Cd", "S", "S", "S", "S", "S", "S", "S", "Cd", "Cd", "Cd", "Cd", "Cd", "Cd", "Cd", "S", "S", "S", "S", "S", "S", "S", "Cd", "Cd", "Cd", "Cd", "Cd", "Cd", "Cd", "S", "S", "S", "S", "S", "S", "S", "Cd", "Cd", "Cd", "Cd", "Cd", "Cd", "Cd", "S", "S", "S", "S", "S", "S", "S", "Cd", "Cd", "Cd", "Cd", "Cd", "Cd", "Cd", "S", "S", "S", "S", "S", "S", "S", "Cd", "Cd", "Cd", "Cd", "Cd", "Cd", "Cd", "S", "S", "S", "S", "S", "S", "S", "Cd", "Cd", "Cd", "Cd", "Cd", "Cd", "Cd", "S", "S", "S", "S", "S", "S", "S", "Cd", "Cd", "Cd", "Cd", "Cd", "Cd", "Cd", "Cd", "Cd", "Cd", "Cd", "Cd", "Cd", "Cd", "Cd", "Cd", "Cd", "Cd", "Cd", "Cd", "Cd", "Cd", "Cd", "Cd", "Cd", "Cd", "Cd", "Cd", "Cd", "Cd", "Cd", "Cd", "Cd", "Cd", "Cd", "Cd", "Cd", "Cd", "Cd", "Cd", "Cd", "Cd", "Cd", "Cd", "Cd", "Cd", "Cd", "Cd", "Cd", "Cd", "Cd", "Cd", "Cd", "Cd", "Cd"], "cartesian_positions_angstrom": [[2.0, 1.847, -17.707], [3.736, 4.332, -17.691], [0.704, 4.595, -17.703], [-3.648, 7.662, -17.671], [-1.848, 10.184, -17.663], [-0.552, 7.374, -17.674], [-5.393, 5.15, -17.646], [2.475, 7.11, -17.611], [-7.114, 2.671, -17.624], [5.486, 6.855, -17.583], [-1.062, 2.119, -17.617], [-2.345, 4.869, -17.643], [-4.105, 2.403, -17.508], [-2.016, 8.401, -15.12], [-8.59, 3.636, -15.058], [-0.774, 5.631, -15.086], [5.379, 5.085, -15.05], [1.02, 8.097, -15.03], [-3.801, 5.916, -15.031], [7.144, 7.568, -15.028], [2.301, 5.338, -14.976], [-6.845, 6.167, -15.008], [0.535, 2.836, -14.956], [-5.543, 3.39, -14.865], [-2.504, 3.129, -14.85], [4.083, 7.842, -14.833], [-8.325, 4.864, -12.416], [4.161, 4.816, -12.408], [0.056, 4.807, -12.401], [-2.087, 1.214, -12.342], [2.13, 8.45, -12.348], [-4.158, 4.798, -12.334], [-2.073, 8.433, -12.232], [0.039, 7.213, -11.45], [-4.184, 7.22, -11.441], [0.024, 0.034, -11.446], [-6.26, 3.633, -11.429], [-2.048, 3.624, -11.434], [4.186, 7.215, -11.415], [2.11, 3.62, -11.423], [0.01, 7.224, -8.895], [-4.168, 7.224, -8.888], [-2.078, 10.841, -8.891], [-6.25, 3.62, -8.873], [-2.074, 3.612, -8.876], [4.173, 7.227, -8.863], [2.092, 3.615, -8.865], [-2.078, 8.43, -8.06], [2.086, 8.434, -8.049], [-4.16, 4.818, -8.051], [-2.077, 1.206, -8.049], [0.008, 4.822, -8.049], [4.178, 4.817, -8.045], [-8.337, 4.819, -8.047], [-8.341, 4.816, -5.5], [4.17, 4.816, -5.5], [-4.17, 4.816, -5.5], [-2.085, 8.427, -5.5], [-2.085, 1.204, -5.5], [0.0, 4.816, -5.5], [2.085, 8.427, -5.5], [-6.256, 3.612, -4.666], [-4.17, 7.223, -4.666], [-2.085, 3.612, -4.666], [0.0, 7.223, -4.666], [0.0, 0.0, -4.666], [2.085, 3.612, -4.666], [4.17, 7.223, -4.666], [-6.256, 3.612, -2.112], [-4.17, 7.223, -2.112], [-2.085, 3.612, -2.112], [0.0, 7.223, -2.112], [0.0, 0.0, -2.112], [2.085, 3.612, -2.112], [4.17, 7.223, -2.112], [-8.341, 4.816, -1.277], [4.17, 4.816, -1.277], [-4.17, 4.816, -1.277], [-2.085, 8.427, -1.277], [-2.085, 1.204, -1.277], [0.0, 4.816, -1.277], [2.085, 8.427, -1.277], [-8.341, 4.816, 1.277], [4.17, 4.816, 1.277], [-4.17, 4.816, 1.277], [-2.085, 8.427, 1.277], [-2.085, 1.204, 1.277], [0.0, 4.816, 1.277], [2.085, 8.427, 1.277], [-6.256, 3.612, 2.112], [-4.17, 7.223, 2.112], [-2.085, 3.612, 2.112], [0.0, 7.223, 2.112], [0.0, 0.0, 2.112], [2.085, 3.612, 2.112], [4.17, 7.223, 2.112], [-6.256, 3.612, 4.666], [-4.17, 7.223, 4.666], [-2.085, 3.612, 4.666], [0.0, 7.223, 4.666], [0.0, 0.0, 4.666], [2.085, 3.612, 4.666], [4.17, 7.223, 4.666], [-8.341, 4.816, 5.5], [4.17, 4.816, 5.5], [-4.17, 4.816, 5.5], [-2.085, 8.427, 5.5], [-2.085, 1.204, 5.5], [0.0, 4.816, 5.5], [2.085, 8.427, 5.5], [-4.174, 4.866, 8.026], [2.037, 8.376, 8.044], [-8.335, 4.794, 8.046], [-2.06, 8.438, 8.058], [4.16, 4.805, 8.064], [-0.016, 4.795, 8.068], [-2.141, 1.231, 8.078], [-6.22, 3.57, 8.858], [-0.023, 0.045, 8.897], [-4.159, 7.272, 8.899], [4.124, 7.203, 8.917], [2.094, 3.574, 8.91], [-2.128, 3.644, 8.916], [-0.029, 7.186, 8.95], [-5.486, 3.007, 11.258], [0.148, 0.745, 11.377], [-2.756, 4.59, 11.32], [-3.543, 7.474, 11.448], [2.269, 2.948, 11.428], [3.68, 7.198, 11.465], [-0.699, 6.61, 11.458], [-0.46, 3.323, 12.604], [4.306, 4.611, 12.729], [6.319, 6.644, 12.759], [-3.128, 2.111, 12.734], [-5.213, 5.478, 12.742], [1.333, 8.331, 12.823], [-7.76, 4.031, 12.847], [-1.498, 9.052, 12.854], [1.547, 5.422, 12.858], [-3.194, 4.593, 15.05], [-4.463, 7.355, 15.173], [1.089, 1.582, 15.268], [-1.485, 7.074, 15.243], [-4.974, 2.1, 15.314], [4.623, 6.535, 15.324], [2.858, 4.044, 15.37], [-0.169, 4.387, 15.37], [-1.875, 1.821, 15.365], [0.269, 9.602, 15.406], [-2.756, 9.889, 15.464], [-6.3, 4.85, 15.424], [1.612, 6.874, 15.487], [3.218, 7.558, 17.993], [-3.379, 2.868, 17.934], [-6.418, 3.108, 17.97], [-9.474, 3.391, 17.985], [6.238, 7.285, 18.008], [-1.667, 5.325, 17.955], [-4.643, 5.612, 17.946], [-7.713, 5.904, 17.969], [-0.341, 2.573, 18.008], [0.096, 7.799, 17.963], [-2.932, 8.07, 17.968], [4.5, 4.769, 17.991], [1.413, 5.046, 18.027], [4.647, 6.587, 20.602], [-1.928, 1.87, 20.616], [-4.978, 2.158, 20.603], [0.315, 9.624, 20.56], [-2.728, 9.915, 20.6], [-0.181, 4.345, 20.653], [-3.213, 4.637, 20.692], [-6.259, 4.902, 20.608], [1.116, 1.562, 20.61], [1.586, 6.849, 20.619], [-1.449, 7.132, 20.673], [-4.48, 7.403, 20.638], [2.886, 4.051, 20.607]]}}, {"contact_face": "(10-10)", "contact_strains_percent": [5.1, 0.4], "area_angstrom2": 90.4, "formula": "Cd107S42", "electron_barrier_eV": 0.28, "hole_barrier_eV": 1.88, "interface_energy_J_per_m2": 0.48, "rough_electron_barrier_at_the_opposite_face_eV": 0.43, "k_mesh": [4, 4, 1], "largest_force_eV_per_angstrom": 0.047, "relaxation_settled": true, "thickest_mixed_layer_angstrom": 0.0, "contact_atoms": 60, "contact_atoms_over_3.6_angstrom_from_the_semiconductors": 30, "structure_from_the_learned_potential": {"lattice_angstrom": [[-4.17, 7.223, 0.0], [-8.341, -7.223, 0.0], [4.056, -2.14, 40.406]], "species": ["Cd", "Cd", "Cd", "Cd", "Cd", "Cd", "Cd", "Cd", "Cd", "Cd", "Cd", "Cd", "Cd", "Cd", "Cd", "Cd", "Cd", "Cd", "Cd", "Cd", "Cd", "Cd", "S", "S", "S", "S", "S", "S", "Cd", "Cd", "Cd", "Cd", "Cd", "Cd", "S", "S", "S", "S", "S", "S", "Cd", "Cd", "Cd", "Cd", "Cd", "Cd", "S", "S", "S", "S", "S", "S", "Cd", "Cd", "Cd", "Cd", "Cd", "Cd", "S", "S", "S", "S", "S", "S", "Cd", "Cd", "Cd", "Cd", "Cd", "Cd", "S", "S", "S", "S", "S", "S", "Cd", "Cd", "Cd", "Cd", "Cd", "Cd", "S", "S", "S", "S", "S", "S", "Cd", "Cd", "Cd", "Cd", "Cd", "Cd", "S", "S", "S", "S", "S", "S", "Cd", "Cd", "Cd", "Cd", "Cd", "Cd", "Cd", "Cd", "Cd", "Cd", "Cd", "Cd", "Cd", "Cd", "Cd", "Cd", "Cd", "Cd", "Cd", "Cd", "Cd", "Cd", "Cd", "Cd", "Cd", "Cd", "Cd", "Cd", "Cd", "Cd", "Cd", "Cd", "Cd", "Cd", "Cd", "Cd", "Cd", "Cd", "Cd", "Cd", "Cd", "Cd", "Cd", "Cd", "Cd", "Cd", "Cd", "Cd", "Cd"], "cartesian_positions_angstrom": [[-1.095, -0.316, -17.5], [-8.65, -4.562, -17.575], [-7.251, 1.218, -17.574], [-6.301, 4.092, -17.45], [-7.906, -1.67, -17.68], [-4.61, -2.735, -15.101], [-9.188, 1.29, -15.121], [-3.807, 3.679, -15.054], [-4.212, 0.459, -14.653], [-1.566, 1.561, -15.176], [-9.458, -2.234, -15.145], [-11.708, -0.326, -14.931], [-1.922, -1.575, -14.757], [-7.318, -4.177, -14.778], [-6.9, -0.714, -14.948], [-6.478, 2.453, -14.964], [-10.45, 1.218, -12.385], [-4.059, -2.43, -12.283], [-4.156, 4.882, -12.37], [-6.216, 1.144, -12.306], [-2.118, 1.24, -12.33], [-8.28, -2.394, -12.407], [-8.357, 0.006, -11.48], [-6.209, -3.596, -11.454], [-6.174, 3.564, -11.413], [-12.525, 0.046, -11.426], [-2.064, 3.668, -11.489], [-4.138, -0.026, -11.36], [-6.249, -3.608, -8.88], [-8.342, -0.004, -8.902], [-6.228, 3.605, -8.85], [-4.156, 0.002, -8.793], [-2.075, 3.637, -8.919], [-12.506, 0.017, -8.853], [-8.331, -2.402, -8.069], [-6.265, 1.195, -8.054], [-10.41, 1.21, -8.064], [-2.073, 1.239, -8.056], [-4.154, -2.422, -8.055], [-4.152, 4.83, -8.059], [-10.426, 1.204, -5.5], [-4.17, -2.408, -5.5], [-8.341, -2.408, -5.5], [-6.256, 1.204, -5.5], [-4.17, 4.816, -5.5], [-2.085, 1.204, -5.5], [-8.341, 0.0, -4.666], [-6.256, 3.612, -4.666], [-6.256, -3.612, -4.666], [-4.17, 0.0, -4.666], [-2.085, 3.612, -4.666], [0.0, 0.0, -4.666], [-8.341, 0.0, -2.112], [-6.256, 3.612, -2.112], [-6.256, -3.612, -2.112], [-4.17, 0.0, -2.112], [-2.085, 3.612, -2.112], [0.0, 0.0, -2.112], [-10.426, 1.204, -1.277], [-4.17, -2.408, -1.277], [-8.341, -2.408, -1.277], [-6.256, 1.204, -1.277], [-4.17, 4.816, -1.277], [-2.085, 1.204, -1.277], [-10.426, 1.204, 1.277], [-4.17, -2.408, 1.277], [-8.341, -2.408, 1.277], [-6.256, 1.204, 1.277], [-4.17, 4.816, 1.277], [-2.085, 1.204, 1.277], [-8.341, 0.0, 2.112], [-6.256, 3.612, 2.112], [-6.256, -3.612, 2.112], [-4.17, 0.0, 2.112], [-2.085, 3.612, 2.112], [0.0, 0.0, 2.112], [-8.341, 0.0, 4.666], [-6.256, 3.612, 4.666], [-6.256, -3.612, 4.666], [-4.17, 0.0, 4.666], [-2.085, 3.612, 4.666], [0.0, 0.0, 4.666], [-10.426, 1.204, 5.5], [-4.17, -2.408, 5.5], [-8.341, -2.408, 5.5], [-6.256, 1.204, 5.5], [-4.17, 4.816, 5.5], [-2.085, 1.204, 5.5], [-6.263, 1.21, 8.009], [-10.404, 1.24, 8.023], [-4.166, 4.848, 8.054], [-4.195, -2.38, 8.033], [-2.103, 1.169, 8.046], [-8.335, -2.411, 8.071], [-8.31, -7.184, 8.914], [-8.349, 0.007, 8.883], [-6.264, 3.631, 8.84], [-2.105, 3.587, 8.879], [-4.206, 0.009, 8.933], [-6.242, -3.603, 8.947], [-12.154, 0.356, 11.433], [-6.643, 3.194, 11.328], [-7.965, 0.555, 11.376], [-5.545, -3.866, 11.401], [-4.97, 0.054, 11.401], [-2.364, 3.166, 11.367], [-9.967, -1.633, 12.774], [-2.266, 0.52, 12.858], [-8.287, -4.324, 13.001], [-3.786, -2.108, 13.058], [-6.898, -1.661, 12.905], [-4.717, 5.224, 12.818], [-9.93, 1.234, 13.314], [-4.596, 2.359, 13.081], [-7.5, 3.103, 15.212], [-7.823, 0.192, 15.178], [-9.037, -2.599, 15.478], [-1.464, 1.718, 15.461], [-2.168, -1.183, 15.412], [-3.902, 3.926, 15.46], [-11.375, -0.457, 15.379], [-4.797, 0.997, 15.524], [-6.712, -4.679, 15.649], [-5.539, -1.89, 15.494], [-6.125, 4.387, 17.813], [-1.142, 0.061, 17.95], [-7.118, 1.608, 17.8], [-8.766, -4.233, 18.016], [-7.899, -1.283, 17.86], [-2.828, 5.173, 17.981], [-10.359, 0.801, 17.944], [-3.602, 2.304, 17.963], [-5.348, -3.469, 17.936], [-4.422, -0.569, 17.919], [-0.852, -1.523, 20.429], [-0.07, 1.352, 20.45], [-5.858, 2.852, 20.314], [-7.54, -2.927, 20.319], [-6.716, -0.002, 20.263], [-10.032, -0.784, 20.452], [-5.094, -5.106, 20.354], [-2.564, 3.584, 20.514], [-4.128, -2.197, 20.296], [-3.406, 0.728, 20.437], [0.307, -0.28, 22.931], [-7.114, -4.564, 22.775], [-4.857, 4.156, 22.949], [-6.358, -1.675, 22.693], [-5.723, 1.238, 22.823]]}, "structure_relaxed_in_r2scan": {"lattice_angstrom": [[-4.17, 7.223, 0.0], [-8.341, -7.223, 0.0], [4.033, -2.185, 40.384]], "species": ["Cd", "Cd", "Cd", "Cd", "Cd", "Cd", "Cd", "Cd", "Cd", "Cd", "Cd", "Cd", "Cd", "Cd", "Cd", "Cd", "Cd", "Cd", "Cd", "Cd", "Cd", "Cd", "S", "S", "S", "S", "S", "S", "Cd", "Cd", "Cd", "Cd", "Cd", "Cd", "S", "S", "S", "S", "S", "S", "Cd", "Cd", "Cd", "Cd", "Cd", "Cd", "S", "S", "S", "S", "S", "S", "Cd", "Cd", "Cd", "Cd", "Cd", "Cd", "S", "S", "S", "S", "S", "S", "Cd", "Cd", "Cd", "Cd", "Cd", "Cd", "S", "S", "S", "S", "S", "S", "Cd", "Cd", "Cd", "Cd", "Cd", "Cd", "S", "S", "S", "S", "S", "S", "Cd", "Cd", "Cd", "Cd", "Cd", "Cd", "S", "S", "S", "S", "S", "S", "Cd", "Cd", "Cd", "Cd", "Cd", "Cd", "Cd", "Cd", "Cd", "Cd", "Cd", "Cd", "Cd", "Cd", "Cd", "Cd", "Cd", "Cd", "Cd", "Cd", "Cd", "Cd", "Cd", "Cd", "Cd", "Cd", "Cd", "Cd", "Cd", "Cd", "Cd", "Cd", "Cd", "Cd", "Cd", "Cd", "Cd", "Cd", "Cd", "Cd", "Cd", "Cd", "Cd", "Cd", "Cd", "Cd", "Cd", "Cd", "Cd"], "cartesian_positions_angstrom": [[-1.112, -0.295, -17.537], [-8.682, -4.524, -17.582], [-7.276, 1.22, -17.568], [-6.327, 4.099, -17.476], [-7.956, -1.647, -17.658], [-4.656, -2.699, -15.065], [-9.185, 1.336, -15.129], [-3.806, 3.644, -15.063], [-4.218, 0.45, -14.717], [-1.534, 1.531, -15.153], [-9.456, -2.313, -15.139], [-11.677, -0.375, -15.005], [-1.928, -1.583, -14.79], [-7.306, -4.193, -14.802], [-6.941, -0.681, -14.972], [-6.49, 2.484, -14.956], [-10.434, 1.204, -12.439], [-4.057, -2.448, -12.261], [-4.154, 4.869, -12.407], [-6.214, 1.14, -12.352], [-2.114, 1.226, -12.323], [-8.283, -2.384, -12.432], [-8.349, 0.008, -11.462], [-6.221, -3.607, -11.448], [-6.164, 3.554, -11.397], [-12.509, 0.033, -11.435], [-2.063, 3.658, -11.476], [-4.141, -0.034, -11.36], [-6.259, -3.611, -8.898], [-8.345, -0.005, -8.91], [-6.232, 3.604, -8.856], [-4.158, 0.001, -8.811], [-2.081, 3.634, -8.928], [-12.505, 0.012, -8.882], [-8.336, -2.404, -8.054], [-6.264, 1.193, -8.04], [-10.416, 1.209, -8.05], [-2.071, 1.233, -8.048], [-4.161, -2.424, -8.044], [-4.155, 4.83, -8.046], [-10.426, 1.204, -5.5], [-4.17, -2.408, -5.5], [-8.341, -2.408, -5.5], [-6.256, 1.204, -5.5], [-4.17, 4.816, -5.5], [-2.085, 1.204, -5.5], [-8.341, 0.0, -4.666], [-6.256, 3.612, -4.666], [-6.256, -3.612, -4.666], [-4.17, 0.0, -4.666], [-2.085, 3.612, -4.666], [0.0, 0.0, -4.666], [-8.341, 0.0, -2.112], [-6.256, 3.612, -2.112], [-6.256, -3.612, -2.112], [-4.17, 0.0, -2.112], [-2.085, 3.612, -2.112], [0.0, 0.0, -2.112], [-10.426, 1.204, -1.277], [-4.17, -2.408, -1.277], [-8.341, -2.408, -1.277], [-6.256, 1.204, -1.277], [-4.17, 4.816, -1.277], [-2.085, 1.204, -1.277], [-10.426, 1.204, 1.277], [-4.17, -2.408, 1.277], [-8.341, -2.408, 1.277], [-6.256, 1.204, 1.277], [-4.17, 4.816, 1.277], [-2.085, 1.204, 1.277], [-8.341, 0.0, 2.112], [-6.256, 3.612, 2.112], [-6.256, -3.612, 2.112], [-4.17, 0.0, 2.112], [-2.085, 3.612, 2.112], [0.0, 0.0, 2.112], [-8.341, 0.0, 4.666], [-6.256, 3.612, 4.666], [-6.256, -3.612, 4.666], [-4.17, 0.0, 4.666], [-2.085, 3.612, 4.666], [0.0, 0.0, 4.666], [-10.426, 1.204, 5.5], [-4.17, -2.408, 5.5], [-8.341, -2.408, 5.5], [-6.256, 1.204, 5.5], [-4.17, 4.816, 5.5], [-2.085, 1.204, 5.5], [-6.259, 1.217, 8.018], [-10.403, 1.23, 8.031], [-4.16, 4.85, 8.067], [-4.187, -2.388, 8.043], [-2.09, 1.162, 8.059], [-8.331, -2.417, 8.085], [-8.301, -7.189, 8.918], [-8.342, 0.002, 8.855], [-6.259, 3.632, 8.832], [-2.1, 3.579, 8.868], [-4.204, 0.004, 8.91], [-6.237, -3.611, 8.929], [-12.085, 0.307, 11.461], [-6.64, 3.156, 11.342], [-7.942, 0.545, 11.367], [-5.536, -3.862, 11.401], [-4.961, 0.107, 11.387], [-2.342, 3.207, 11.375], [-9.936, -1.606, 12.729], [-2.191, 0.501, 12.811], [-8.289, -4.334, 13.016], [-3.775, -2.097, 13.057], [-6.857, -1.632, 12.943], [-4.744, 5.171, 12.772], [-9.889, 1.239, 13.354], [-4.512, 2.35, 13.098], [-7.49, 3.148, 15.317], [-7.797, 0.212, 15.249], [-9.0, -2.587, 15.44], [-1.433, 1.706, 15.466], [-2.176, -1.186, 15.423], [-3.99, 3.947, 15.504], [-11.315, -0.502, 15.427], [-4.802, 1.023, 15.555], [-6.693, -4.65, 15.652], [-5.505, -1.851, 15.52], [-6.112, 4.396, 17.843], [-1.138, 0.072, 17.941], [-7.095, 1.599, 17.834], [-8.76, -4.212, 18.002], [-7.981, -1.272, 17.873], [-2.811, 5.172, 17.992], [-10.429, 0.832, 17.962], [-3.54, 2.3, 17.963], [-5.35, -3.462, 17.94], [-4.358, -0.58, 17.927], [-0.833, -1.548, 20.387], [-0.095, 1.347, 20.436], [-5.925, 2.845, 20.331], [-7.557, -2.915, 20.309], [-6.753, -0.007, 20.245], [-10.035, -0.774, 20.438], [-5.136, -5.094, 20.337], [-2.552, 3.566, 20.481], [-4.223, -2.19, 20.319], [-3.437, 0.711, 20.428], [0.273, -0.309, 22.89], [-7.123, -4.568, 22.741], [-4.927, 4.113, 22.902], [-6.417, -1.662, 22.681], [-5.718, 1.203, 22.8]]}}, {"contact_face": "(0001)", "contact_strains_percent": [6.3, 6.3], "area_angstrom2": 60.2, "formula": "Cd72S28", "electron_barrier_eV": 0.6, "hole_barrier_eV": 1.57, "interface_energy_J_per_m2": 0.34, "rough_electron_barrier_at_the_opposite_face_eV": 0.38, "k_mesh": [4, 4, 1], "largest_force_eV_per_angstrom": 0.028, "relaxation_settled": true, "thickest_mixed_layer_angstrom": 0.0, "contact_atoms": 41, "contact_atoms_over_3.6_angstrom_from_the_semiconductors": 28, "structure_from_the_learned_potential": {"lattice_angstrom": [[8.341, 0.0, 0.0], [4.17, 7.223, 0.0], [-0.191, -0.872, 40.173]], "species": ["Cd", "Cd", "Cd", "Cd", "Cd", "Cd", "Cd", "Cd", "Cd", "Cd", "Cd", "Cd", "Cd", "Cd", "Cd", "Cd", "Cd", "Cd", "S", "S", "S", "S", "Cd", "Cd", "Cd", "Cd", "S", "S", "S", "S", "Cd", "Cd", "Cd", "Cd", "S", "S", "S", "S", "Cd", "Cd", "Cd", "Cd", "S", "S", "S", "S", "Cd", "Cd", "Cd", "Cd", "S", "S", "S", "S", "Cd", "Cd", "Cd", "Cd", "S", "S", "S", "S", "Cd", "Cd", "Cd", "Cd", "S", "S", "S", "S", "Cd", "Cd", "Cd", "Cd", "Cd", "Cd", "Cd", "Cd", "Cd", "Cd", "Cd", "Cd", "Cd", "Cd", "Cd", "Cd", "Cd", "Cd", "Cd", "Cd", "Cd", "Cd", "Cd", "Cd", "Cd", "Cd", "Cd", "Cd", "Cd", "Cd"], "cartesian_positions_angstrom": [[8.376, 4.932, -17.524], [5.434, 3.886, -17.493], [4.771, 0.758, -17.488], [2.393, 2.909, -17.482], [5.96, 6.976, -17.468], [7.798, 1.819, -17.461], [11.354, 6.006, -17.448], [2.979, 1.183, -15.044], [3.658, 4.246, -15.043], [5.947, 2.128, -15.036], [6.582, 5.293, -14.916], [8.934, 3.189, -14.92], [9.602, 6.292, -14.878], [8.385, 0.116, -14.732], [8.352, 4.845, -12.432], [6.243, 1.143, -12.334], [2.05, 1.283, -12.312], [4.263, 4.832, -12.292], [6.318, 3.578, -11.449], [10.446, 3.688, -11.445], [8.296, 7.23, -11.444], [0.012, 0.015, -11.4], [6.277, 3.609, -8.881], [10.43, 3.637, -8.878], [8.333, 7.226, -8.876], [0.006, 0.008, -8.817], [4.19, 4.813, -8.061], [6.248, 1.206, -8.058], [2.092, 1.229, -8.06], [8.345, 4.826, -8.055], [6.256, 1.204, -5.5], [8.341, 4.816, -5.5], [2.085, 1.204, -5.5], [4.17, 4.816, -5.5], [0.0, 0.0, -4.666], [10.426, 3.612, -4.666], [8.341, 7.223, -4.666], [6.256, 3.612, -4.666], [0.0, 0.0, -2.112], [10.426, 3.612, -2.112], [8.341, 7.223, -2.112], [6.256, 3.612, -2.112], [6.256, 1.204, -1.277], [8.341, 4.816, -1.277], [2.085, 1.204, -1.277], [4.17, 4.816, -1.277], [6.256, 1.204, 1.277], [8.341, 4.816, 1.277], [2.085, 1.204, 1.277], [4.17, 4.816, 1.277], [0.0, 0.0, 2.112], [10.426, 3.612, 2.112], [8.341, 7.223, 2.112], [6.256, 3.612, 2.112], [0.0, 0.0, 4.666], [10.426, 3.612, 4.666], [8.341, 7.223, 4.666], [6.256, 3.612, 4.666], [6.256, 1.204, 5.5], [8.341, 4.816, 5.5], [2.085, 1.204, 5.5], [4.17, 4.816, 5.5], [4.172, 4.813, 8.004], [2.092, 1.224, 8.052], [8.369, 4.812, 8.053], [6.213, 1.178, 8.077], [6.263, 3.606, 8.847], [4.166, 7.227, 8.851], [2.115, 3.625, 8.943], [8.298, 7.199, 8.958], [5.911, 4.188, 11.353], [4.483, 6.63, 11.358], [2.883, 4.061, 11.39], [7.492, 6.749, 11.399], [7.282, 1.8, 12.305], [10.225, 6.517, 12.757], [4.497, 1.985, 12.773], [1.723, 1.619, 12.783], [8.495, 4.307, 12.801], [4.101, 6.469, 14.902], [6.31, 4.422, 14.97], [3.422, 3.45, 15.17], [2.816, 0.22, 15.188], [5.853, 1.265, 15.309], [8.724, 2.39, 15.332], [9.379, 5.434, 15.4], [8.13, 4.067, 17.784], [11.205, 5.093, 17.738], [5.772, 6.104, 17.69], [7.615, 0.912, 17.716], [8.74, 7.178, 17.745], [2.243, 1.999, 17.726], [5.208, 3.046, 17.708], [8.785, 2.32, 20.196], [3.402, 3.371, 20.218], [6.37, 4.397, 20.205], [4.012, 6.468, 20.216], [9.381, 5.442, 20.202], [2.818, 0.267, 20.213], [5.801, 1.308, 20.202]]}, "structure_relaxed_in_r2scan": {"lattice_angstrom": [[8.341, 0.0, 0.0], [4.17, 7.223, 0.0], [-0.192, -0.873, 40.229]], "species": ["Cd", "Cd", "Cd", "Cd", "Cd", "Cd", "Cd", "Cd", "Cd", "Cd", "Cd", "Cd", "Cd", "Cd", "Cd", "Cd", "Cd", "Cd", "S", "S", "S", "S", "Cd", "Cd", "Cd", "Cd", "S", "S", "S", "S", "Cd", "Cd", "Cd", "Cd", "S", "S", "S", "S", "Cd", "Cd", "Cd", "Cd", "S", "S", "S", "S", "Cd", "Cd", "Cd", "Cd", "S", "S", "S", "S", "Cd", "Cd", "Cd", "Cd", "S", "S", "S", "S", "Cd", "Cd", "Cd", "Cd", "S", "S", "S", "S", "Cd", "Cd", "Cd", "Cd", "Cd", "Cd", "Cd", "Cd", "Cd", "Cd", "Cd", "Cd", "Cd", "Cd", "Cd", "Cd", "Cd", "Cd", "Cd", "Cd", "Cd", "Cd", "Cd", "Cd", "Cd", "Cd", "Cd", "Cd", "Cd", "Cd"], "cartesian_positions_angstrom": [[8.378, 4.947, -17.622], [5.422, 3.9, -17.516], [4.769, 0.791, -17.523], [2.384, 2.915, -17.529], [5.951, 6.96, -17.489], [7.78, 1.863, -17.506], [11.346, 6.024, -17.502], [2.966, 1.164, -15.041], [3.63, 4.239, -15.042], [6.006, 2.114, -15.057], [6.566, 5.268, -14.903], [8.947, 3.195, -14.941], [9.577, 6.299, -14.92], [8.364, 0.086, -14.677], [8.352, 4.835, -12.425], [6.241, 1.147, -12.337], [2.061, 1.265, -12.322], [4.254, 4.822, -12.313], [6.316, 3.579, -11.431], [10.447, 3.674, -11.431], [8.309, 7.221, -11.424], [0.016, 0.007, -11.387], [6.28, 3.614, -8.884], [10.434, 3.637, -8.885], [8.342, 7.226, -8.877], [0.013, 0.009, -8.827], [4.19, 4.814, -8.049], [6.254, 1.208, -8.047], [2.098, 1.228, -8.048], [8.349, 4.824, -8.043], [6.256, 1.204, -5.5], [8.341, 4.816, -5.5], [2.085, 1.204, -5.5], [4.17, 4.816, -5.5], [0.0, 0.0, -4.666], [10.426, 3.612, -4.666], [8.341, 7.223, -4.666], [6.256, 3.612, -4.666], [0.0, 0.0, -2.112], [10.426, 3.612, -2.112], [8.341, 7.223, -2.112], [6.256, 3.612, -2.112], [6.256, 1.204, -1.277], [8.341, 4.816, -1.277], [2.085, 1.204, -1.277], [4.17, 4.816, -1.277], [6.256, 1.204, 1.277], [8.341, 4.816, 1.277], [2.085, 1.204, 1.277], [4.17, 4.816, 1.277], [0.0, 0.0, 2.112], [10.426, 3.612, 2.112], [8.341, 7.223, 2.112], [6.256, 3.612, 2.112], [0.0, 0.0, 4.666], [10.426, 3.612, 4.666], [8.341, 7.223, 4.666], [6.256, 3.612, 4.666], [6.256, 1.204, 5.5], [8.341, 4.816, 5.5], [2.085, 1.204, 5.5], [4.17, 4.816, 5.5], [4.171, 4.818, 8.01], [2.095, 1.225, 8.056], [8.367, 4.813, 8.057], [6.216, 1.183, 8.081], [6.26, 3.61, 8.832], [4.168, 7.231, 8.836], [2.114, 3.626, 8.932], [8.304, 7.203, 8.945], [5.924, 4.18, 11.35], [4.464, 6.631, 11.354], [2.898, 4.071, 11.384], [7.464, 6.731, 11.373], [7.28, 1.797, 12.392], [10.236, 6.507, 12.736], [4.492, 2.0, 12.731], [1.732, 1.604, 12.777], [8.478, 4.314, 12.765], [4.101, 6.461, 14.999], [6.317, 4.392, 15.054], [3.434, 3.419, 15.205], [2.805, 0.249, 15.234], [5.835, 1.215, 15.301], [8.718, 2.388, 15.322], [9.36, 5.416, 15.384], [8.146, 4.05, 17.822], [11.191, 5.069, 17.759], [5.768, 6.097, 17.735], [7.612, 0.892, 17.718], [8.727, 7.176, 17.744], [2.227, 2.022, 17.727], [5.239, 3.044, 17.7], [8.795, 2.31, 20.207], [3.408, 3.365, 20.215], [6.357, 4.422, 20.227], [4.011, 6.504, 20.255], [9.403, 5.481, 20.219], [2.85, 0.288, 20.224], [5.804, 1.354, 20.199]]}}, {"contact_face": "(0001)", "contact_strains_percent": [-6.2, -6.2], "area_angstrom2": 60.2, "formula": "Cd84S32", "electron_barrier_eV": 0.51, "hole_barrier_eV": 1.66, "interface_energy_J_per_m2": -0.0, "rough_electron_barrier_at_the_opposite_face_eV": 0.32, "k_mesh": [4, 4, 1], "largest_force_eV_per_angstrom": 0.055, "relaxation_settled": true, "thickest_mixed_layer_angstrom": 0.0, "contact_atoms": 53, "contact_atoms_over_3.6_angstrom_from_the_semiconductors": 41, "structure_from_the_learned_potential": {"lattice_angstrom": [[8.341, 0.0, 0.0], [4.17, 7.223, 0.0], [3.938, 0.831, 46.837]], "species": ["Cd", "Cd", "Cd", "Cd", "Cd", "Cd", "Cd", "Cd", "Cd", "Cd", "Cd", "Cd", "Cd", "Cd", "Cd", "Cd", "Cd", "Cd", "Cd", "Cd", "S", "S", "S", "S", "Cd", "Cd", "Cd", "Cd", "S", "S", "S", "S", "Cd", "Cd", "Cd", "Cd", "S", "S", "S", "S", "Cd", "Cd", "Cd", "Cd", "S", "S", "S", "S", "Cd", "Cd", "Cd", "Cd", "S", "S", "S", "S", "Cd", "Cd", "Cd", "Cd", "S", "S", "S", "S", "Cd", "Cd", "Cd", "Cd", "S", "S", "S", "S", "Cd", "Cd", "Cd", "Cd", "S", "S", "S", "S", "Cd", "Cd", "Cd", "Cd", "Cd", "Cd", "Cd", "Cd", "Cd", "Cd", "Cd", "Cd", "Cd", "Cd", "Cd", "Cd", "Cd", "Cd", "Cd", "Cd", "Cd", "Cd", "Cd", "Cd", "Cd", "Cd", "Cd", "Cd", "Cd", "Cd", "Cd", "Cd", "Cd", "Cd", "Cd", "Cd"], "cartesian_positions_angstrom": [[4.198, 4.795, -18.964], [5.742, 2.25, -18.582], [1.605, 0.127, -18.61], [9.527, 4.809, -18.304], [11.27, 7.013, -17.444], [8.329, 2.371, -17.212], [2.904, 2.592, -17.467], [6.641, 4.791, -17.334], [4.16, 0.014, -17.199], [4.157, 4.808, -15.392], [9.886, 6.302, -14.793], [4.22, 1.817, -14.82], [6.782, 6.343, -14.763], [9.881, 3.315, -14.736], [8.391, 0.606, -14.769], [6.808, 3.271, -14.697], [8.398, 4.872, -12.476], [6.205, 1.219, -12.492], [2.127, 1.137, -12.494], [4.177, 4.82, -12.04], [2.07, 3.545, -11.455], [6.33, 3.626, -11.447], [8.312, 0.061, -11.455], [8.36, 7.228, -11.414], [2.083, 3.595, -8.868], [6.279, 3.618, -8.862], [8.333, 0.019, -8.87], [8.347, 7.227, -8.853], [4.173, 4.82, -8.086], [6.255, 1.217, -8.056], [8.358, 4.819, -8.058], [2.084, 1.196, -8.057], [6.256, 1.204, -5.5], [8.341, 4.816, -5.5], [2.085, 1.204, -5.5], [4.17, 4.816, -5.5], [0.0, 0.0, -4.666], [10.426, 3.612, -4.666], [8.341, 7.223, -4.666], [6.256, 3.612, -4.666], [0.0, 0.0, -2.112], [10.426, 3.612, -2.112], [8.341, 7.223, -2.112], [6.256, 3.612, -2.112], [6.256, 1.204, -1.277], [8.341, 4.816, -1.277], [2.085, 1.204, -1.277], [4.17, 4.816, -1.277], [6.256, 1.204, 1.277], [8.341, 4.816, 1.277], [2.085, 1.204, 1.277], [4.17, 4.816, 1.277], [0.0, 0.0, 2.112], [10.426, 3.612, 2.112], [8.341, 7.223, 2.112], [6.256, 3.612, 2.112], [0.0, 0.0, 4.666], [10.426, 3.612, 4.666], [8.341, 7.223, 4.666], [6.256, 3.612, 4.666], [6.256, 1.204, 5.5], [8.341, 4.816, 5.5], [2.085, 1.204, 5.5], [4.17, 4.816, 5.5], [2.076, 1.202, 8.033], [4.166, 4.814, 8.043], [6.284, 1.221, 8.05], [8.334, 4.779, 8.045], [8.348, 7.214, 8.784], [4.184, 7.218, 8.897], [2.089, 3.597, 8.89], [6.242, 3.619, 8.916], [8.336, 7.208, 11.29], [4.21, 7.21, 11.445], [2.093, 3.565, 11.433], [6.222, 3.626, 11.479], [8.344, 4.81, 12.211], [6.252, 1.189, 12.175], [4.126, 4.818, 12.357], [2.135, 1.168, 12.338], [8.716, 5.43, 14.706], [5.947, 0.66, 14.684], [3.346, 5.286, 14.763], [3.0, 0.785, 14.751], [7.311, 3.03, 15.615], [10.085, 3.166, 16.173], [4.571, 2.786, 16.306], [8.515, 0.544, 16.077], [6.014, 5.501, 16.016], [11.238, 5.364, 17.848], [2.564, 0.625, 18.001], [6.658, 2.926, 18.744], [5.272, 0.387, 19.025], [8.223, 5.248, 18.0], [3.886, 2.987, 19.328], [9.422, 3.022, 19.474], [5.642, 5.451, 19.823], [8.152, 0.452, 19.077], [5.318, 3.153, 21.955], [3.814, 0.872, 23.032], [6.652, 5.534, 22.659], [2.471, 3.284, 22.016], [1.192, 0.649, 21.673], [3.736, 5.584, 23.308], [8.043, 2.914, 23.005], [6.619, 0.543, 21.775], [9.12, 5.502, 21.109], [7.532, 3.37, 26.033], [6.262, 1.018, 24.831], [8.971, 5.619, 24.454], [4.629, 3.262, 26.46], [3.379, 0.708, 26.127], [5.843, 5.68, 25.422], [10.41, 3.024, 24.951], [8.753, 0.815, 26.524], [11.151, 5.65, 26.4]]}, "structure_relaxed_in_r2scan": {"lattice_angstrom": [[8.341, 0.0, 0.0], [4.17, 7.223, 0.0], [3.863, 0.758, 46.87]], "species": ["Cd", "Cd", "Cd", "Cd", "Cd", "Cd", "Cd", "Cd", "Cd", "Cd", "Cd", "Cd", "Cd", "Cd", "Cd", "Cd", "Cd", "Cd", "Cd", "Cd", "S", "S", "S", "S", "Cd", "Cd", "Cd", "Cd", "S", "S", "S", "S", "Cd", "Cd", "Cd", "Cd", "S", "S", "S", "S", "Cd", "Cd", "Cd", "Cd", "S", "S", "S", "S", "Cd", "Cd", "Cd", "Cd", "S", "S", "S", "S", "Cd", "Cd", "Cd", "Cd", "S", "S", "S", "S", "Cd", "Cd", "Cd", "Cd", "S", "S", "S", "S", "Cd", "Cd", "Cd", "Cd", "S", "S", "S", "S", "Cd", "Cd", "Cd", "Cd", "Cd", "Cd", "Cd", "Cd", "Cd", "Cd", "Cd", "Cd", "Cd", "Cd", "Cd", "Cd", "Cd", "Cd", "Cd", "Cd", "Cd", "Cd", "Cd", "Cd", "Cd", "Cd", "Cd", "Cd", "Cd", "Cd", "Cd", "Cd", "Cd", "Cd", "Cd", "Cd"], "cartesian_positions_angstrom": [[4.202, 4.808, -18.962], [5.73, 2.294, -18.572], [1.595, 0.12, -18.652], [9.562, 4.833, -18.323], [11.268, 7.038, -17.482], [8.324, 2.359, -17.249], [2.899, 2.591, -17.521], [6.652, 4.807, -17.369], [4.143, 0.012, -17.211], [4.147, 4.8, -15.209], [9.894, 6.328, -14.785], [4.233, 1.81, -14.876], [6.796, 6.324, -14.761], [9.852, 3.296, -14.813], [8.363, 0.62, -14.761], [6.814, 3.294, -14.689], [8.36, 4.86, -12.488], [6.222, 1.179, -12.514], [2.102, 1.136, -12.512], [4.189, 4.8, -12.022], [2.057, 3.554, -11.464], [6.323, 3.581, -11.419], [8.329, 0.033, -11.413], [8.348, 7.23, -11.424], [2.079, 3.595, -8.894], [6.282, 3.61, -8.863], [8.342, 0.014, -8.865], [8.349, 7.229, -8.884], [4.17, 4.808, -8.067], [6.255, 1.206, -8.036], [8.358, 4.822, -8.045], [2.092, 1.2, -8.042], [6.256, 1.204, -5.5], [8.341, 4.816, -5.5], [2.085, 1.204, -5.5], [4.17, 4.816, -5.5], [0.0, 0.0, -4.666], [10.426, 3.612, -4.666], [8.341, 7.223, -4.666], [6.256, 3.612, -4.666], [0.0, 0.0, -2.112], [10.426, 3.612, -2.112], [8.341, 7.223, -2.112], [6.256, 3.612, -2.112], [6.256, 1.204, -1.277], [8.341, 4.816, -1.277], [2.085, 1.204, -1.277], [4.17, 4.816, -1.277], [6.256, 1.204, 1.277], [8.341, 4.816, 1.277], [2.085, 1.204, 1.277], [4.17, 4.816, 1.277], [0.0, 0.0, 2.112], [10.426, 3.612, 2.112], [8.341, 7.223, 2.112], [6.256, 3.612, 2.112], [0.0, 0.0, 4.666], [10.426, 3.612, 4.666], [8.341, 7.223, 4.666], [6.256, 3.612, 4.666], [6.256, 1.204, 5.5], [8.341, 4.816, 5.5], [2.085, 1.204, 5.5], [4.17, 4.816, 5.5], [2.071, 1.2, 8.044], [4.163, 4.811, 8.052], [6.278, 1.221, 8.062], [8.326, 4.775, 8.058], [8.346, 7.212, 8.777], [4.178, 7.215, 8.892], [2.086, 3.596, 8.881], [6.235, 3.617, 8.917], [8.337, 7.202, 11.297], [4.205, 7.21, 11.455], [2.088, 3.562, 11.439], [6.215, 3.631, 11.499], [8.344, 4.81, 12.194], [6.244, 1.187, 12.163], [4.112, 4.818, 12.356], [2.135, 1.16, 12.314], [8.714, 5.412, 14.728], [5.95, 0.66, 14.697], [3.378, 5.31, 14.798], [2.969, 0.801, 14.773], [7.31, 3.031, 15.617], [10.083, 3.174, 16.193], [4.574, 2.817, 16.234], [8.555, 0.549, 16.062], [6.056, 5.523, 16.075], [11.167, 5.388, 17.889], [2.554, 0.642, 18.046], [6.635, 2.95, 18.663], [5.257, 0.414, 19.133], [8.18, 5.297, 18.131], [3.869, 2.968, 19.265], [9.409, 3.024, 19.459], [5.504, 5.412, 19.808], [8.129, 0.469, 19.051], [5.342, 3.152, 21.849], [3.84, 0.878, 23.007], [6.66, 5.538, 22.626], [2.486, 3.266, 22.03], [1.197, 0.654, 21.616], [3.735, 5.556, 23.318], [8.058, 2.901, 23.025], [6.638, 0.562, 21.821], [9.161, 5.481, 21.12], [7.574, 3.361, 25.999], [6.28, 0.982, 24.913], [9.036, 5.6, 24.399], [4.657, 3.222, 26.515], [3.42, 0.637, 26.054], [5.844, 5.65, 25.442], [10.442, 3.028, 25.012], [8.802, 0.804, 26.549], [11.172, 5.606, 26.425]]}}], "notes_on_the_results": {"notes": ["a negative interface energy may mean that the two crystals gain by reacting, or may come from where a free chemical potential was put in its range. The barrier is that of the arrangements found, and another search could give a different one", "in cells 2 and 4 the thin contact has sheared, changed its structure or lost its order, as most atoms in its middle have left its crystal's sites, and the interface energy includes what that gained", "the calculated gap is 0.2 to 0.4 eV narrower than the measured one"]}, "run_times": ["structure search with the learned potential PET-MAD, 4 runs (100 to 179 atoms): 575 to 929 s each on 16 vCPUs (AMD EPYC).", "r²SCAN relaxation in our DFT code, 4 runs (100 to 179 atoms): 179 to 604 s each on 16 vCPUs (AMD EPYC).", "r²SCAN single point in our DFT code (179 atoms): 1,347 s on 60 vCPUs (Intel Xeon).", "r²SCAN single point in our DFT code (149 atoms): 239 s on 60 vCPUs (Intel Xeon).", "r²SCAN single point in our DFT code, 2 runs (100 to 116 atoms): 202 to 302 s each on 16 vCPUs (AMD EPYC, Intel Xeon)."]}